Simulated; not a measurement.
{"series": "Loss of X from Ge(NEt2)X3 as a radical, in the gas", "what_changes": "the ligand X", "about": "These values are gathered from the members' own records, and the series may have further members that aren't given here. A pair of members is compared in the methods that have both. The methods disagree on it if two put it in opposite orders, each by more than any stated margin, and it's otherwise too close to tell if one is within that margin. Signs are counted likewise. A percentage is null where the mean size is within the margin. Agreement between methods doesn't show that they're right.", "quantities": [{"quantity": "the reaction's enthalpy at 298 K, in kJ/mol", "methods_and_checks": ["Single points, in Gaussian bases, on PBE0-D3(BJ) structures, with shared vibrational and spin–orbit terms. CCSD(T) is in a triple-zeta basis, with MP2's correction to quadruple zeta. A member may never have been made. The check that follows covers only the members that are marked as within it. On 36 measured main-group bond enthalpies (nearly all to H, halogens or alkyls, and none of them to Ga or In), ωB97M-V is off by a mean of 10 kJ/mol (3.1%), and passes the marks that were set beforehand."], "members": [{"member": "GeH3(NEt2) (X = H)", "note": "It's within the check.", "ωB97M-V": 328.7, "PBE0-D3(BJ)": 314.5, "r²SCAN-D4": 312.8, "ωB97M(2)": 333.3, "CCSD(T)": 335.5}, {"member": "GeMe3(NEt2) (X = Me)", "note": "It's within the check.", "ωB97M-V": 322.1, "PBE0-D3(BJ)": 310.6, "r²SCAN-D4": 289.9, "ωB97M(2)": 327.7, "CCSD(T)": 324.0}, {"member": "GeCl3(NEt2) (X = Cl)", "note": "It's within the check.", "ωB97M-V": 368.1, "PBE0-D3(BJ)": 358.5, "r²SCAN-D4": 349.7, "ωB97M(2)": 373.3, "CCSD(T)": 370.4}], "agreement": {"margin": 4.0, "all methods": {"on_each_member's_sign": {"agree": 3, "disagree": 0}, "on_each_pair's_order": {"agree": 2, "disagree": 0, "too_close_to_tell": 1}}, "PBE0-D3(BJ) against ωB97M-V": {"on_each_member's_sign": {"agree": 3, "disagree": 0}, "on_each_pair's_order": {"agree": 2, "disagree": 0, "too_close_to_tell": 1}, "mean_difference": -11.8, "mean_absolute_difference_as_percent_of_the_mean_size": 3.5, "mean_absolute_difference_in_changes_between_members_as_percent_of_their_mean_size": 10.0}, "r²SCAN-D4 against ωB97M-V": {"on_each_member's_sign": {"agree": 3, "disagree": 0}, "on_each_pair's_order": {"agree": 3, "disagree": 0}, "mean_difference": -22.2, "mean_absolute_difference_as_percent_of_the_mean_size": 6.5, "mean_absolute_difference_in_changes_between_members_as_percent_of_their_mean_size": 35.4}, "ωB97M(2) against ωB97M-V": {"on_each_member's_sign": {"agree": 3, "disagree": 0}, "on_each_pair's_order": {"agree": 3, "disagree": 0}, "mean_difference": 5.13, "mean_absolute_difference_as_percent_of_the_mean_size": 1.5, "mean_absolute_difference_in_changes_between_members_as_percent_of_their_mean_size": 2.2}, "CCSD(T) against ωB97M-V": {"on_each_member's_sign": {"agree": 3, "disagree": 0}, "on_each_pair's_order": {"agree": 3, "disagree": 0}, "mean_difference": 3.67, "mean_absolute_difference_as_percent_of_the_mean_size": 1.1, "mean_absolute_difference_in_changes_between_members_as_percent_of_their_mean_size": 10.7}}}, {"quantity": "the length of the bond that breaks, in Å", "methods_and_checks": ["Relaxed in PBE0-D3(BJ), in the DFT code. On 33 measured gas-phase bond lengths, PBE0-D3(BJ) is off by a mean of 0.009 Å (0.5%), and passes the marks that were set beforehand."], "members": [{"member": "GeH3(NEt2) (X = H)", "PBE0-D3(BJ)": 1.54}, {"member": "GeMe3(NEt2) (X = Me)", "PBE0-D3(BJ)": 1.957}, {"member": "GeCl3(NEt2) (X = Cl)", "PBE0-D3(BJ)": 2.147}]}]}